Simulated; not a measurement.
{"formula": "NaLa2OsO6", "space_group": "P2_1/c", "property": "surface energy and band edges", "of": {"face": "(0 0 1)", "termination": "half a plane of La, with O at 0.13 Å beneath it as cut"}, "method": {"name": "r²SCAN on a slab, with HSE06 for the band edges that are marked so", "program": "dft", "known_error": "Magnets with a gap are untested, and on ten faces of other crystals ionisation energies were on average 0.8 eV too low in r²SCAN and 0.4 eV off in HSE06, and up to 1.7 and 1.1 too low."}, "notes": ["The slab was started in the crystal's magnetic order, and no other was tried at the face.", "The moments are sizes, for each element's outermost atoms, however deep those lie. Each is within a sphere whose radius is about 0.4 of its atom's shortest bond, so a change in that bond at the face changes the value by that alone.", "The cut leaves half of one plane on each side, and a face that ends in a whole plane can have very different values.", "The cut breaks 23.9 La–O (2.44 to 2.90 Å) and 6.0 Na–O (2.27 Å) bonds per nm², for the two new faces together.", "The slab's atoms weren't shaken in DFT, so any distortion that orders the orbitals at the face may have been missed. In our tests with a U on six faces whose ions have a choice of orbitals, shaking lowered two surface energies, by 12 and 23%.", "The slab is bare and stoichiometric. A learned potential (PET-OMat) chose its cut and starting positions, from which r²SCAN relaxed it, with its middle held. A reconstruction may have been missed.", "The remaining notes are on the crystal's structure and ground state.", "With spin–orbit coupling a gap in r²SCAN is usually too narrow, so it needn't be nearer the real one than the gap without.", "The magnetic orders were compared without spin–orbit coupling, which is strong on Os, and can change which is lowest.", "r²SCAN can choose the wrong magnetic order, or give one to a crystal that really has none."], "caution": "Some of these results are doubtful; see the notes after them.", "values": {"surface_energy_J_per_m2": 1.52, "ionisation_energy_eV": 2.75, "electron_affinity_eV": 1.39, "ionisation_energy_hse06_eV": 3.51, "electron_affinity_hse06_eV": 0.92, "gap_at_face_eV": 1.36, "tensile_surface_stress_averaged_over_directions_N_per_m": 0.5, "outer_atoms_move_out_from_slab_middle_A": {"La": -0.38}, "moment_within_spheres_of_topmost_atoms_μB": {"Os": 1.31}, "their_moment_within_spheres_in_the_crystal_μB": {"Os": 1.36}}, "structure": {"cell": {"a": 5.619, "b": 5.951, "c": 9.771, "beta": 124.52}, "sites": [["Na", "2a", 0, 0, 0], ["La", "4e", 0.2311, 0.0641, 0.7476], ["Os", "2d", 0.5, 0, 0.5], ["O", "4e", 0.1638, 0.176, 0.4511], ["O", "4e", 0.269, 0.7215, 0.4383], ["O", "4e", 0.3765, 0.0425, 0.269]], "relaxed_in": "r²SCAN", "starting_structure": "a measured one from the Crystallography Open Database", "slab": {"atoms": 120, "thickness_A": 24.2, "surface_cell": {"a": 8.19, "b": 8.19, "gamma": 93.3}}}, "ground_state": {"method": "r²SCAN", "program": "dft", "energy_above_hull_meV_per_atom": 0, "magnetic_order": "antiferromagnetic"}, "notes_on_the_results": {"notes": ["The values leave out spin–orbit coupling, which takes the crystal's gap from 1.36 to 1.22 eV, and can move both band edges.", "Another cut of this face, which the learned potential puts about as low or lower, wasn't calculated to the end or failed a check.", "The remaining notes are on the crystal's structure and ground state.", "The ground state's band edges weren't searched for again with spin–orbit coupling, so its gap with that may be too wide.", "Without a U, the gap in r²SCAN of a compound with moments on an open d shell can be several times too narrow."]}, "run_times": {"this_property": ["The learned potential PET-OMat, first guess at the structure, which DFT may not use (40 atoms): 10 s on 4 vCPUs (AMD EPYC).", "The learned potential PET-OMat, screening and relaxations of candidate slabs, 5 runs: from 1.9 min (at most 96 atoms, 1 face) to 14 min (at most 200 atoms, 8 faces) on 16 vCPUs, summing to 27 min.", "r²SCAN relaxation in a fixed cell, 8 runs (spin-polarised, cell with vacuum): from 91 s (80 atoms, 4 k-points, 6 steps) to 3.2 min (120 atoms, 6 k-points, 7 steps) on 16 vCPUs, summing to 18 min.", "r²SCAN single point, 19 runs (spin-polarised): from 13 s (40 atoms, 30 k-points) to 6.1 min (120 atoms, 9 k-points, cell with vacuum) on 16 vCPUs, summing to 36 min.", "r²SCAN single point (120 atoms, 49 k-points, spin-polarised, cell with vacuum): 5.4 min on 32 vCPUs (AMD EPYC).", "r²SCAN single point with band energies, 5 runs (spin-polarised): from 11 s (40 atoms, 16 k-points, bands at 1 k-point) to 7.8 min (120 atoms, 12 k-points, bands at 17 k-points, cell with vacuum) on 16 vCPUs (AMD EPYC), summing to 24 min.", "HSE06 single point with band energies (40 atoms, 16 k-points, bands at 1 k-point, spin-polarised): 50 s on 32 vCPUs (Intel Xeon).", "HSE06 single point, 4 runs (80 atoms, 4 k-points, spin-polarised, cell with vacuum): 4.2 to 9.8 min each on 16 vCPUs, summing to 24 min.", "Together these used 38 vCPU-hours.", "These runs were for 6 cuts of its faces together."]}}